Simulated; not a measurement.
{"formula": "Hf3Co8Ni", "space_group": "R3m", "property": "magnetic moments under pressure", "method": {"name": "r²SCAN, from cells of slightly less and more volume with the shape and atoms relaxed, at 0 K", "program": "dft", "known_error": "In our tests of r²SCAN on three strongly magnetic metals, the net moment's fall with pressure was within 12% of the measured one in two of them, but three times too small in YFe₂, and in 29 crystals whose d ln m/d ln V was 1 or more, another meta-GGA found no magnetic order in half, and typically differed by a factor of two in the rest."}, "notes": ["The values leave out spin–orbit coupling.", "The remaining notes are on the crystal's structure and ground state.", "r²SCAN puts the magnetic metals Cr, Fe and Co too low in energy beside many of their compounds, so one that has been made can seem unstable, most of all where that element is among its competing phases.", "r²SCAN can give a metal moments that are too large, or that the real one lacks, and can choose the wrong order."], "values": {"log_moment_slope_with_log_volume": 1.13, "hydrostatic_bulk_modulus_GPa": 180}, "structure": {"cell": {"a": 4.813, "c": 23.417}, "sites": [["Hf", "3a", 0, 0, 0], ["Hf", "3a", 0, 0, 0.1301], ["Hf", "3a", 0, 0, 0.5165], ["Co", "3a", 0, 0, 0.3196], ["Co", "3a", 0, 0, 0.8185], ["Co", "9b", 0.1672, 0.8328, 0.4012], ["Co", "9b", 0.1694, 0.8306, 0.903], ["Ni", "3a", 0, 0, 0.6352]], "relaxed_in": "r²SCAN", "starting_structure": "a calculated one from the Alexandria database"}, "ground_state": {"method": "r²SCAN", "program": "dft", "energy_above_hull_meV_per_atom": 57, "magnetic_order": "ferromagnetic"}, "notes_on_the_results": {"notes": ["With 2% less and more volume (steps of 0.02 in ln V), and the shape and atoms relaxed, in the same magnetic order, the pressure changes by +3.77 and −3.45 GPa, which is a bulk modulus of 180 GPa. Each 1% of volume changes a by 0.34% and c by 0.31%.", "The integral of the spin density's size, which is 1.31 μB per atom, changes by −2.32% when squeezed and by +2.21% when stretched, so d ln m/d ln V is 1.13. The net moment changes by −0.178 and +0.160 μB per formula unit."]}, "run_times": {"this_property": ["r²SCAN relaxation in a fixed cell, 5 runs (12 atoms, 700 k-points, spin-polarised): from 85 s (2 steps) to 2.5 min (5 steps) on 16 vCPUs (Intel Xeon), summing to 9.4 min."]}}